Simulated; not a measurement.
{"formula": "K2Cu2PuSe4", "space_group": "C2/m", "property": "effective masses", "method": {"name": "r²SCAN+rVV10 without spin–orbit coupling or phonons, as the bare bands' conductivity masses, averaged over each edge's carriers at 300 K", "program": "The DFT code and BoltzTraP2 26.3.1", "known_error": "We have no test on magnets or on bands as narrow as its electrons', whose masses depend strongly on the functional, and whose real carriers often hop as small polarons."}, "notes": ["A carrier's mass is the harmonic mean over directions.", "The distance to the next band is the least at one k-point, among the states within 0.1 eV of the edge.", "The masses are averaged over magnetic domains.", "The moments are held in their order, which a real crystal may have lost at 300 K. Another order, even of nearly the same energy, can halve or double a heavy mass.", "Values are capped at 50 mₑ. A heavier mass is only rough, and the interpolation's noise can make it far too light.", "In reality an actinide's 5f bands are much changed by spin–orbit coupling and by correlation, which are left out, so the figures for any edge that is made of them are only a rough guide.", "The remaining notes are on the crystal's structure and ground state.", "A partly filled 5f shell has several states in r²SCAN, and a calculation can end in one that is up to 0.1 eV per atom above the lowest, with another gap and another ranking of the magnetic orders.", "r²SCAN puts the filled 5f levels of plutonium too high and the empty ones too low, so the real gap may be much wider than r²SCAN's.", "r²SCAN+rVV10 can choose the wrong magnetic order, or give one to a crystal that really has none."], "caution": "Some of these results are doubtful; see the notes after them.", "structure": {"cell": {"a": 14.804, "b": 4.072, "c": 7.762, "beta": 109.85}, "sites": [["K", "4i", 0.1347, 0, 0.5623], ["Cu", "4i", 0.3174, 0, 0.0131], ["Pu", "2a", 0, 0, 0], ["Se", "4i", 0.2013, 0, 0.181], ["Se", "4i", 0.479, 0, 0.2391]], "relaxed_in": "r²SCAN+rVV10", "starting_structure": "a calculated one from the Alexandria database"}, "values": {"electron_mass_mₑ": 5.6, "electron_masses_by_direction_mₑ": {"at 2° from a": 2.2, "along b": 17, "at 2° from the normal to the ab plane": 35}, "electron_density_of_states_mass_mₑ": 8.9, "effective_density_of_conduction_states_at_300_K_per_cm3": 6.7e+20, "distance_to_the_next_conduction_band_of_its_spin_eV": 0.03, "hole_mass_mₑ": 1.4, "hole_masses_by_direction_mₑ": {"along b": 0.54, "along a": 4.6, "normal to the ab plane": "over 50"}, "hole_density_of_states_mass_mₑ": 3.3, "effective_density_of_valence_states_at_300_K_per_cm3": 1.5e+20, "distance_to_the_next_valence_band_of_its_spin_eV": 0.09}, "ground_state": {"method": "r²SCAN+rVV10", "program": "dft", "energy_above_hull_meV_per_atom": 0, "magnetic_order": "antiferromagnetic"}, "notes_on_the_results": {"notes": ["Holes: 0.54 mₑ along b, 4.61 along a and 86 normal to the ab plane, with a harmonic mean of 1.43. Their density-of-states mass, with all bands and valleys, is 3.28 mₑ. At the edge's own wavevector, the next band of its spin lies 0.43 eV lower. Among the states within 0.1 eV of the edge, that vertical distance falls to about 0.09 eV.", "HSE06 puts a band edge in another valley, so the masses may differ from these.", "The gap of these bands, 0.20 eV, is well under HSE06's, 0.58, so their edges may be other states than the real ones, or have other shapes.", "The magnetic cell is twice as large as the crystal's primitive cell. That folds the bands, so the next band can be the same one, brought from another wavevector.", "The remaining notes are on the crystal's structure and ground state.", "The ground state's moments on plutonium are the spins alone, without the orbital moments that spin–orbit coupling brings. The real moments on plutonium, and their order, may be quite different, or they may vanish.", "The ground state's band edges weren't searched for again with spin–orbit coupling, so its gap with that may be too wide."]}, "run_times": {"this_property": ["r²SCAN+rVV10 single point with band energies, 6 runs (18 atoms, 216 k-points, spin-polarised): from 5.2 min (bands at 265 k-points) to 23 min (bands at 320 k-points) on 16 vCPUs, summing to 75 min.", "BoltzTraP2, band interpolation and Boltzmann transport (18 atoms, 10 bands, 608 irreducible k-points): 8 s on 4 vCPUs (Intel Xeon).", "Together these used 20 vCPU-hours."]}}